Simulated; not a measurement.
{"formula": "MgRh2", "space_group": "Cm", "property": "optical response and colour of a metal", "method": {"name": "r²SCAN", "program": "dft", "known_error": "In our tests on 21 metals, its reflectance near 633 nm missed the measured one by 4 percentage points in the median, but by 19 to 28 in copper, TiN and AuAl₂, and in an earlier test by 38 in VN."}, "notes": ["The spectrum is that of independent particles, without local fields or spin–orbit coupling. The free electrons' damping isn't calculated, but taken as 0.1 eV. The transitions between bands are smeared by 0.1 eV, and their lifetimes, which would smooth peaks and dips, are left out.", "A reflectance is a flat surface's at normal incidence, and the colour is that of its mirror reflection in daylight. They and ε are means over polarisations. The film is free-standing and has that mean ε, and the sunlight is AM1.5G. The sphere is far smaller than the wavelength, and a value for a range is a mean over photon energy.", "The lowest plasmon is taken as the first energy at which ε₁ rises through zero with an ε₂ under 2, or under 5 if that zero is sharp. The strongest peak of energy loss can lie far higher. Over 8 eV ε₁ often grazes zero, so the plasmon can be many eV wide, and another zero could have counted. Its energy hasn't been tested against measurement."], "caution": "The crystal's structure or ground state is in some doubt; see the notes after the results.", "structure": {"cell": {"a": 9.83, "b": 2.79, "c": 6.505, "beta": 103.2}, "sites": [["Mg", "2a", 0, 0, 0], ["Mg", "2a", 0.3156, 0, 0.6391], ["Rh", "2a", 0.044, 0, 0.5988], ["Rh", "2a", 0.375, 0, 0.2647], ["Rh", "2a", 0.6524, 0, 0.317], ["Rh", "2a", 0.718, 0, 0.9316]], "relaxed_in": "r²SCAN", "starting_structure": "a calculated one from the Alexandria database"}, "values": {"unscreened_plasma_energy_of_free_electrons_eV": 4.51, "least_unscreened_plasma_energy_over_polarisations_eV": 2.95, "polarisation_of_plasmon_and_onset": "in the direction in which the crystal conducts best", "lowest_plasmon_eV": 22.7, "interband_onset_eV": null, "reflectance_percent": {"450 nm": 66, "550 nm": 68, "633 nm": 69, "650 nm": 69}, "permittivity_at_633_nm": {"ε1": -13, "ε2": 26}, "interband_ε2": {"0.5 eV": 123, "0.75 eV": 77, "1 eV": 55, "1.25 eV": 42, "1.5 eV": 34, "2 eV": 25, "3 eV": 12, "5 eV": 5.7}, "plasmonic_quality_−ε1/ε2_at_633_nm": 0.5, "colour_CIELAB": {"L*": 86, "a*": 1, "b*": 2, "C*": 2}, "sunlight_absorbed_by_an_opaque_piece_percent": 29, "daylight_through_a_10_nm_film_percent": 18, "width_of_hyperbolic_range_eV": 0.0, "absorption_of_a_small_sphere_in_water_um2_per_um3": {"400 to 700 nm": 13, "700 to 1350 nm": 3.2}, "mean_interband_ε2_from_800_to_2500_nm": 62}, "ground_state": {"method": "r²SCAN", "program": "dft", "energy_above_hull_meV_per_atom": 79, "magnetic_order": "none"}, "notes_on_the_results": {"notes": ["The free electrons' plasma energy is 4.51 eV (6.0 along b, 4.0 at 45° from c and 3.0 at 31° from a). The plasmon is given for light polarised in the direction in which the crystal conducts best. That polarisation's ε₁ first rises through zero at 9.79 eV, but with an ε₂ of 2.1 that is too damped to count as a plasmon. With such a loss a zero counts only if its width is under a fifth of its energy, and this one's width is 5.91 eV. The lowest zero that is sharp, or has little loss, is the plasmon at 22.70 eV.", "For light polarised in the direction in which the crystal conducts best, the ε₂ of the transitions between bands is already over 1 at 0.3 eV, the lowest energy that is looked at, so no onset is given. A clear window, in which it stays under 1 just above the plasmon, is looked for only where the plasmon lies under 5 eV.", "At 633 nm, depending on the polarisation, the reflectance runs from 67 to 73%, a contrast of 6 points.", "The absorption of a small sphere of it in water has no strong, clear peak between 0.5 and 5 eV, but rises to 90 μm² per μm³ by 5 eV. The sphere's plasmon needs ε₁ near −3.5 and a small ε₂.", "From 0.3 eV, the lowest energy that is looked at, to 0.51 eV, ε₁ is negative for one polarisation and positive for another. But to count as hyperbolic it has to be larger in size than ε₂ in both, and no such range is 0.05 eV wide. Within that stretch it comes nearest at 0.36 eV, where ε is −231 + 223i along b and 25 + 169i at 29° from a.", "The remaining notes are on the crystal's structure and ground state.", "Another structure of this formula, one built by analogy with a form of MgIr₂, in space group P6_3/mmc, lies 60 meV per atom below the crystal."]}, "run_times": {"this_property": ["r²SCAN single point with independent-particle optics (6 atoms, 768 k-points, 384-point k-mesh for the optics, 95 bands, k·p interpolation between the k-points): 2.9 min on 4 vCPUs (Intel Xeon)."]}}